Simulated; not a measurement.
{"formula": "Ca7Rh2Au2", "space_group": "Imm2", "property": "orbital make-up of the electronic states", "method": {"name": "r²SCAN, with Löwdin's projections of the states", "program": "our DFT code", "known_error": "In our tests on 61 crystals, our DFT code and VASP agreed within 0.05 eV on a centre and 1 point on a share nine times in ten, but another choice of orbitals often changes a share by 10 to 60% of itself, and typically moves a centre by 0.1 eV, or by 0.3 for an early metal's d and 0.7 for a metal's p."}, "notes": ["Our DFT code projects the states on free atoms' orbitals, made orthogonal by Löwdin's method, and our own script averages over energy, so counts and shares are approximate.", "A shell's centre is the mean energy of the middle 80% of its filled states, over all its element's atoms, and its marks are the means around their 10% and 90% points. Its count includes its share of the bonds, so a formally empty shell has one too.", "Energies are from the Fermi level, and states are counted down to −12 eV. A shell may have gaps between its marks, so its centre is a mean and needn't be a level. Weight in a distant band can pull a mark far out, and the centre too.", "Densities of states are of both spins, and are converged to about 5%, except beside narrow peaks and in dips. Those at the Fermi level are averaged over about 0.1 eV, so beside a steep edge they take in its tail.", "The empty d shell of Ca is projected on for the shares, and not for the counts.", "The d shell of Ca is wide enough to take in part of the neighbours' states, so its weight at the Fermi level can be too high.", "These states are calculated without spin–orbit coupling, which would split Au 5d."], "caution": "Some of these results are doubtful; see the notes after them.", "values": {"filled_shells": {"Rh 4d": {"electrons_per_atom": 9.1, "centre_eV": -1.62, "lower_mark_eV": -2.0, "upper_mark_eV": -1.2}, "Au 5d": {"electrons_per_atom": 9.9, "centre_eV": -4.82, "lower_mark_eV": -4.9, "upper_mark_eV": -4.6}}, "states_at_the_fermi_level_per_eV_per_atom": 0.4, "mean_states_per_eV_per_atom_in_ranges_from_the_fermi_level": {"−1.5 to 0 eV": 0.68, "−0.3 to 0 eV": 0.41, "0 to 0.3 eV": 0.4, "0 to 1.5 eV": 0.64}, "shares_at_the_fermi_level_percent": {"Ca 3d": 46, "Rh 4d": 9, "Au 5d": 1, "the rest": 44}, "states_at_the_fermi_level_per_eV_per_atom_of_its_element": {"Ca 3d": 0.29, "Rh 4d": 0.19, "Au 5d": 0.025}}, "structure": {"cell": {"a": 4.185, "b": 14.9, "c": 9.356}, "sites": [["Ca", "2a", 0, 0, 0], ["Ca", "4d", 0, 0.1216, 0.4084], ["Ca", "4d", 0, 0.3136, 0.6174], ["Ca", "4d", 0, 0.3588, 0.2428], ["Rh", "4d", 0, 0.2327, 0.9205], ["Au", "2a", 0, 0, 0.6723], ["Au", "2b", 0, 0.5, 0.7412]], "relaxed_in": "r²SCAN", "starting_structure": "a calculated one from the Alexandria database"}, "ground_state": {"method": "r²SCAN", "program": "our DFT code", "energy_above_hull_meV_per_atom": 28, "magnetic_order": "none"}, "notes_on_the_results": {"notes": ["Within 1.5 eV of the Fermi level the density of states, per eV and atom and averaged over about 0.1 eV, is highest (3.65) at the lower end of that range. Within 1.5 eV of the Fermi level it is lowest (0.36) at −1.05 eV.", "The rest of the states lies in shells that aren't named, such as most elements' outer s, or in no orbital, as between the atoms. At the Fermi level it is so large that the named shells are a poor description. Most metals' empty p shells aren't projected on, so their neighbours' counts and shares take in part of that weight."]}, "run_times": {"this_property": ["Our DFT code, r²SCAN single point with density of states, 2 runs (11 atoms, 9×9×9 k-mesh, 17×17×17 k-mesh for the density of states): 3.4 to 3.6 min each on 16 vCPUs (AMD EPYC).", "Of these, the runs added for the analysis of the shells (methods run: r²SCAN) used 54 vCPU-minutes.", "Of these, the runs added for the analysis of the Fermi level (methods run: r²SCAN) used 58 vCPU-minutes.", "A calculation may also rest on runs that weren't added for it."]}}